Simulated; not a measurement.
{"formula": "Pd6Ge2As", "space_group": "P-62m", "property": "optical response and colour of a metal", "method": {"name": "r²SCAN", "program": "dft", "known_error": "In our tests on 21 metals, its reflectance near 633 nm missed the measured one by 4 percentage points in the median, but by 19 to 28 in copper, TiN and AuAl₂, and in an earlier test by 38 in VN."}, "notes": ["The spectrum is that of independent particles, without local fields or spin–orbit coupling. The free electrons' damping isn't calculated, but taken as 0.1 eV. The transitions between bands are smeared by 0.1 eV, and their lifetimes, which would smooth peaks and dips, are left out.", "A reflectance is a flat surface's at normal incidence, and the colour is that of its mirror reflection in daylight. They and ε are means over polarisations. The film is free-standing and has that mean ε, and the sunlight is AM1.5G. The sphere is far smaller than the wavelength, and a value for a range is a mean over photon energy.", "The lowest plasmon is taken as the first energy at which ε₁ rises through zero with an ε₂ under 2, or under 5 if that zero is sharp. The strongest peak of energy loss can lie far higher. Over 8 eV ε₁ often grazes zero, so the plasmon can be many eV wide, and another zero could have counted. Its energy hasn't been tested against measurement."], "values": {"unscreened_plasma_energy_of_free_electrons_eV": 4.39, "least_unscreened_plasma_energy_over_polarisations_eV": 4.29, "polarisation_of_plasmon_and_onset": "none, as they are those of the mean ε", "lowest_plasmon_eV": 16.27, "interband_onset_eV": null, "reflectance_percent": {"450 nm": 52, "550 nm": 60, "633 nm": 60, "650 nm": 59}, "permittivity_at_633_nm": {"ε1": -2.2, "ε2": 27}, "interband_ε2": {"0.5 eV": 34, "0.75 eV": 26, "1 eV": 25, "1.25 eV": 29, "1.5 eV": 28, "2 eV": 26, "3 eV": 11, "5 eV": 7.7}, "plasmonic_quality_−ε1/ε2_at_633_nm": 0.08, "colour_CIELAB": {"L*": 81, "a*": -2, "b*": 6, "C*": 7}, "sunlight_absorbed_by_an_opaque_piece_percent": 42, "daylight_through_a_10_nm_film_percent": 20, "width_of_hyperbolic_range_eV": 0.0, "absorption_of_a_small_sphere_in_water_um2_per_um3": {"400 to 700 nm": 16, "700 to 1350 nm": 4.7}, "mean_interband_ε2_from_800_to_2500_nm": 28}, "structure": {"cell": {"a": 6.71, "c": 3.506}, "sites": [["Pd", "3f", 0.2713, 0, 0], ["Pd", "3g", 0.6079, 0, 0.5], ["Ge", "2c", "1/3", "2/3", 0], ["As", "1b", 0, 0, 0.5]], "relaxed_in": "r²SCAN", "starting_structure": "a calculated one from the Alexandria database"}, "ground_state": {"method": "r²SCAN", "program": "dft", "energy_above_hull_meV_per_atom": 5, "magnetic_order": "none"}, "notes_on_the_results": {"notes": ["The free electrons' plasma energy is 4.39 eV (4.4 across c and 4.3 along c). The mean ε₁ first rises through zero at 0.89 eV, but with an ε₂ of 27 that is too damped to count as a plasmon. The lowest zero that is sharp, or has little loss, is the plasmon at 16.27 eV.", "Up to 8 eV, the mean ε₂ of the transitions between bands has a local peak of 29 at 1.3 eV. It is already over 1 at 0.3 eV, the lowest energy that is looked at, so no onset is given. A clear window, in which it stays under 1 just above the plasmon, is looked for only where the plasmon lies under 5 eV.", "At 633 nm, by axis, ε is −4.0 + 28i across c and 1.3 + 24i along c. Depending on the polarisation, it reflects 62% across c and 56% along c, a contrast of 6 points.", "The absorption of a small sphere of it in water has no strong, clear peak between 0.5 and 5 eV, but rises to 58 μm² per μm³ by 5 eV. The sphere's plasmon needs ε₁ near −3.5 and a small ε₂.", "From 0.81 eV to 1.60 eV, ε₁ is negative for one polarisation and positive for another, and that is the widest of several such stretches. But to count as hyperbolic it has to be larger in size than ε₂ in both, and no such range is 0.05 eV wide. Within that stretch it comes nearest at 0.92 eV, where ε is 8.2 + 24i across c and −11 + 32i along c."]}, "run_times": {"this_property": ["r²SCAN single point with independent-particle optics (9 atoms, 588 k-points, 150 bands, k·p interpolation between the k-points): 90 s on 4 vCPUs (AMD EPYC)."]}}